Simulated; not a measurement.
{"formula": "ReGe2", "space_group": "C2/m", "property": "relaxed structure and formation energy", "method": {"name": "r²SCAN", "program": "our DFT code", "known_error": "On alloys and other crystals with few anions or none in our tests, it missed measured formation enthalpies by 0.05 eV per atom and volumes by 1.5% on average. Its competing phases and elements may have used one too. Put on one zero, their energies agreed within 0.13 meV per atom in nine of ten, but about one magnetic run in fifty ended in another state."}, "notes": ["A learned potential took the relaxation's first steps, and DFT finished it. No distortion of lower symmetry was looked for, except any that an order of spins or orbitals brings, so the crystal may be unstable against one.", "The values with spin–orbit coupling rest on a further run, with no atom moved. All the others leave it out. In our tests on six compounds, our DFT code and VASP differed by 0.01 eV per atom on average in the coupling's effect on the formation energy.", "The hull is built from a list of measured and predicted phases of these elements, in the same method. Most of those were relaxed by a learned potential and then loosely by DFT, which in a few left the potential's cell as it was.", "In our tests the cohesive energies of 22 transition metals missed by 0.4 eV per atom on average, and a compound carries its elements' errors in proportion.", "The states at the Fermi level are averaged over about 0.1 eV.", "A label such as Ge1 counts that element's sites, in the structure's order.", "The formation energy is relative to hcp Re and diamond Ge.", "Our list of phases has no other structure of this formula, so none was compared."], "values": {"formation_energy_eV_per_atom": 0.034, "energy_above_hull_meV_per_atom": 34, "cohesive_energy_eV_per_atom": 5.07, "band_gap_eV": 0.0, "states_at_fermi_level_per_eV_per_atom": 0.38, "unenhanced_sommerfeld_coefficient_mJ_per_K2_per_mol_of_atoms": 0.9, "density_g_per_cm3": 11.4, "volume_Å3_per_atom": 16.09, "magnetic_order": "none", "formation_energy_with_spin_orbit_eV_per_atom": 0.055, "band_gap_with_spin_orbit_eV": 0.0, "states_at_fermi_level_with_spin_orbit_per_eV_per_atom": 0.31, "dimensions_of_bonding": 3, "is_polar": false, "nearest_neighbours_Å": {"Ge–Ge": 2.48, "Re–Ge": 2.56}, "neighbours": {"Re": "8 Ge at 2.56 to 2.64 Å and 3 Re (1 at 2.88 and 2 at 3.21 Å)", "Ge1": "3 Ge (1 at 2.48 and 2 at 2.70 Å) and 3 Re (2 at 2.56 and 1 at 2.64 Å)", "Ge2": "5 Re (1 at 2.59, 2 at 2.61 and 2 at 2.64 Å) and 3 Ge (2 at 2.92 and 1 at 2.99 Å)"}, "lowest_mixture_of_other_formulas": [{"formula": "Ge", "share_of_atoms": 0.667}, {"formula": "Re", "share_of_atoms": 0.333}], "energy_above_that_mixture_meV_per_atom": 34}, "measured": ["Measured on ReGe2 (phase not stated): formation enthalpy -8.37 kJ/mol (vapor-tension measurements)."], "structure": {"cell": {"a": 9.048, "b": 3.209, "c": 7.522, "beta": 117.84}, "sites": [["Re", "4i", 0.1502, 0, 0.1899], ["Ge", "4i", 0.1497, 0, 0.5404], ["Ge", "4i", 0.4001, 0, 0.1118]], "relaxed_in": "r²SCAN", "before_relaxation": {"source": "a calculated one from the Materials Project", "space_group": "C2/m", "cell": {"a": 9.052, "b": 3.211, "c": 7.524, "beta": 117.81}, "sites": [["Re", "4i", 0.1505, 0, 0.1902], ["Ge", "4i", 0.1496, 0, 0.5402], ["Ge", "4i", 0.4003, 0, 0.112]]}}, "notes_on_the_results": {"notes": ["The relaxed crystal is itself among the listed phases, one from the Materials Project, and the Materials Project or the COD lists a sample in its space group.", "No lower state came from starting with parallel or opposed spins."]}, "run_times": {"relaxation_and_ground_state": ["Our DFT code, r²SCAN single point, 11 runs: from 6 s (6 atoms, 108 k-points, spin-polarised) to 43 s (12 atoms, 192 k-points, spin-polarised, light settings) on 4 vCPUs, summing to 2.8 min.", "Our DFT code, r²SCAN single point (12 atoms, 192 k-points, spin-polarised, light settings): 16 s on 16 vCPUs (Intel Xeon).", "Our DFT code, r²SCAN relaxation (6 atoms, 400 k-points, 6 steps): 12 s on 4 vCPUs (AMD EPYC 9R45).", "Our DFT code, r²SCAN single point with band energies (6 atoms, 480 k-points, bands at 614 k-points): 14 s on 4 vCPUs (AMD EPYC 9R45).", "Our DFT code, r²SCAN single point with density of states (6 atoms, 240 k-points, 1,920-point k-mesh for the density of states): 10 s on 4 vCPUs (Intel Xeon 6975P-C).", "Our DFT code, r²SCAN+SOC single point with density of states (6 atoms, 240 k-points, 1,920-point k-mesh for the density of states): 23 s on 16 vCPUs (AMD EPYC).", "Together these used 24 vCPU-minutes."]}}